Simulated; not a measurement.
{"material": "amorphous HfO₂", "defect": "Ru in place of Hf", "method": "These results are calculated by density functional theory, in the hybrid HSE06 unless a key names another functional. The film is modelled by 6 periodic cells, with no surface, which were chosen from 12 for a low energy and a wide gap. First the learned potential PET-MAD-S 1.6 quenched them from the melt at about 70 K/ps, with springs to keep hot anions from pairing. r²SCAN then aged each by keeping whichever of over 100 local disturbances lowered it, and r²SCAN+rVV10 relaxed it to zero stress. Plain r²SCAN then relaxed its atoms once more. Each site is a random Hf atom of a cell. The film only relaxes about the defect, and isn't melted or annealed with it, so an impurity that was there during growth may be bonded otherwise. Our plane-wave PAW DFT code relaxed each charge at fixed volume and spin, first in r²SCAN (500 eV) from distorted starts and from the neighbouring charges' structures, and then in HSE06 (450 eV) from the best of those, at Γ. Spin–orbit coupling and zero-point motion are left out. Charged cells have Kumagai and Oba's correction, and vertical levels that of Gake et al., both in our own code, with the film's dielectric constants from perturbation theory in r²SCAN, at Γ in one to three of its cells.", "known_error": "In our tests, mostly on vacancies, H and main-group guests in oxides and nitrides, a site's thermodynamic level in HSE06 moved by 0.05 eV in VASP at the same structures (root mean square), by 0.2 in a cell four times as large, and by 0.2 with 60% more starts, which moved a mean of six sites by 0.1. Most hardly moved, and a few by 1 eV or more. Those starts moved HSE06's vertical levels by 0.4 eV, and formation energies in both HSE06 and r²SCAN by 0.2, apart from two sites in Si₃N₄. Where we compared them, HSE06's gaps of such cells lay from about 1.5 eV under measured ones (SiO₂ and AlN) to about 1 over (Nb₂O₅), so whether a level near an edge is in a real film's gap isn't settled.", "check_against_measurements": "In HSE06, eleven vertical levels in amorphous oxides were 0.9 eV from measured absorption, photoemission and detrapping energies (root mean square), which misses our bar of 0.6, though an absorption also has the attraction that these leave out. The error in a change was 1.2 eV, against 2.1 for predicting none. HSE06's thermodynamic levels in two silicate glasses failed against redox potentials in melts: under 80% of pairs were in order, and changes were worse than predicting none. A melt compensates each charge and these cells don't, and the errors follow the defect's charge, by about 1 eV for each unit.", "definitions": "A level is the Fermi level at which two relaxed charges are equal in energy, whatever barrier lies between them. A vertical level keeps the atoms of its first charge, and has no attraction between electron and hole. Each method's edges are its own highest filled and lowest empty levels of the same cell with nothing added. They can be tail states, and they and the film's own traps can lie on the miscoordinated atoms that a fast quench leaves. U is the level at which a charge gains an electron less that at which it loses one. It is given only at sites where every carrier is on or beside the defect, and the spin on the Ru changes in both steps with no bond between anions made or broken, so its mean needn't be the difference of the mean levels. A carrier counts as spread if under about half of it lies in a sphere of 15 atoms' volume. So small a cell can't hold a shallow, hydrogen-like state. A state with no unpaired electron is spin-restricted. Each method has its own state of each charge, which is the lowest that it found, except that one with a spread carrier has to be 0.7 eV lower to count, and one with a carrier trapped elsewhere 0.5 eV. Charges that weren't tried can be lower, as the film itself can trap further carriers. A bond is any contact within 0.45 Å of the covalent radii's sum that no third atom bridges at over 80°. Formation energies have the Fermi level at the method's own valence edge, and exchange atoms with hcp Ru and hcp Hf. They leave out what the glass itself gained, where undoing the defect shows a gain. If the Ru held all the change, its formal valence would be the charge plus 4. An atom's spin or share is that in its Voronoi cell.", "charges_tried": ["+2", "+1", "0", "−1", "−2"], "site": "6 of 6", "place_angstrom": [7.8, 1.91, 4.42], "bonds_of_the_Hf_that_was_there_in_r2scan": "O at 2.07, O at 2.11, O at 2.15, O at 2.15, O at 2.17, O at 2.25, O at 2.29 Å", "the_host_cells_atoms_by_number_of_bonds_in_r2scan": {"Hf": {"5": 1, "6": 12, "7": 19, "8": 4}, "O": {"2": 3, "3": 42, "4": 25, "5": 2}}, "structure_before_relaxing_made_from_the_r2scan_host": {"lattice_angstrom": [[11.318, 0.218, -0.187], [0.216, 10.967, -0.018], [-0.187, -0.018, 10.689]], "positions_angstrom": {"Hf1": [10.1, 7.27, 6.88], "Hf2": [10.08, 7.34, -0.16], "Hf3": [4.22, 4.71, 1.27], "Hf4": [3.18, 8.56, 7.41], "Hf5": [4.3, 5.72, 5.97], "Hf6": [0.74, 1.91, 9.26], "Hf7": [3.31, 7.65, 10.53], "Hf8": [9.92, 6.94, 3.65], "Hf9": [4.31, 1.42, 3.61], "Hf10": [8.03, 4.73, 6.18], "Hf11": [7.99, 10.23, 10.1], "Hf12": [1.18, 5.61, 9.34], "Hf13": [5.63, 3.45, 8.88], "Hf14": [8.94, 9.8, 5.06], "Hf15": [10.22, 3.78, 3.94], "Hf16": [-0.33, 9.79, 8.67], "Hf17": [8.78, 4.35, 9.51], "Hf18": [6.71, 10.39, 2.45], "Hf19": [6.57, 7.14, 8.35], "Hf20": [2.04, 3.28, 3.38], "Hf21": [1.45, 6.5, 2.17], "Hf22": [1.15, 5.49, 5.66], "Hf23": [7.9, 4.55, 2.11], "Hf24": [3.75, 8.6, 3.21], "Hf25": [6.62, 7.55, 4.53], "Hf26": [10.22, 2.08, 1.03], "Hf27": [1.9, 0.21, 1.03], "Hf28": [3.78, 1.9, 6.77], "Hf29": [4.54, -0.04, 9.56], "Hf30": [0.54, 1.5, 5.99], "Hf31": [6.94, 7.34, 1.05], "Hf32": [6.18, 10.42, 6.59], "Hf33": [1.08, 9.06, 5.13], "Hf34": [10.05, 9.96, 1.89], "Hf35": [8.76, 1.84, 7.6], "O36": [9.69, 5.17, 2.56], "O37": [3.11, 9.21, 5.15], "O38": [9.78, 5.43, 5.28], "O39": [1.72, 8.12, 3.36], "O40": [7.88, 0.41, 6.14], "O41": [3.01, 9.28, 1.21], "O42": [3.91, 9.16, 9.28], "O43": [-0.02, 0.03, 1.91], "O44": [1.46, 3.71, 9.03], "O45": [4.67, 6.93, 7.61], "O46": [5.22, 1.12, 5.49], "O47": [6.82, 5.11, 8.75], "O48": [8.09, 9.11, 1.48], "O49": [5.84, 8.35, 2.53], "O50": [0.67, 3.43, 5.29], "O51": [7.43, 2.56, 8.99], "O52": [6.85, 9.63, 4.55], "O53": [2.89, 4.73, 4.82], "O54": [10.83, 1.2, 7.48], "O55": [6.56, 8.44, 6.69], "O56": [8.64, 3.49, 0.59], "O57": [6.64, 10.46, 8.54], "O58": [4.18, 3.32, 2.84], "O59": [8.41, 6.46, 7.53], "O60": [6.31, 1.42, 3.07], "O61": [10.65, 7.96, 8.67], "O62": [4.65, 7.15, 4.48], "O63": [10.56, 7.67, 1.81], "O64": [8.84, 0.55, 0.82], "O65": [4.28, 10.51, 7.26], "O66": [7.81, 4.04, 4.18], "O67": [8.43, 6.07, 0.42], "O68": [6.09, 5.48, 1.71], "O69": [6.28, 10.68, 0.41], "O70": [13.85, 1.58, 2.38], "O71": [8.97, 2.56, 2.78], "O72": [8.68, 7.77, 5.19], "O73": [9.27, 3.87, 7.57], "O74": [4.69, 10.48, 3.01], "O75": [0.48, 5.53, 3.71], "O76": [0.31, 5.68, 7.47], "O77": [3.1, 5.57, 10.33], "O78": [8.67, 10.98, 3.39], "O79": [-0.68, 5.29, -0.74], "O80": [1.95, 1.55, 7.47], "O81": [4.43, 3.86, 7.11], "O82": [10.03, 2.55, 9.59], "O83": [2.17, 4.61, 1.87], "O84": [4.95, 3.51, 10.67], "O85": [4.87, 1.65, 8.45], "O86": [10.4, 9.15, 3.78], "O87": [9.76, 2.22, 5.3], "O88": [2.78, 1.97, 4.98], "O89": [3.51, 6.84, 1.9], "O90": [2.57, 6.8, 6.28], "O91": [0.65, 10.94, 4.84], "O92": [10.21, 9.42, -0.15], "O93": [1.0, 6.91, 0.3], "O94": [5.38, 7.29, 10.3], "O95": [8.98, 0.03, 8.69], "O96": [7.32, 2.83, 6.29], "O97": [11.37, 7.46, 5.24], "O98": [12.01, 2.19, 11.05], "O99": [2.2, 7.41, 8.86], "O100": [10.13, 9.39, 6.61], "O101": [0.15, 2.76, 2.81], "O102": [7.8, 8.15, 9.74], "O103": [3.03, 0.9, 10.38], "O104": [7.86, 6.76, 3.06], "O105": [1.33, 9.34, 7.2], "O106": [0.72, -0.22, 9.83], "O107": [6.39, 5.84, 5.77], "Ru108": [7.8, 1.91, 4.42]}}, "gap_in_hse06_ev": 5.61, "gap_in_r2scan_ev": 4.49, "levels": [{"charges": "+2/+1", "above_valence_edge_in_hse06_ev": 0.68, "below_conduction_edge_in_hse06_ev": 4.93, "above_valence_edge_in_r2scan_ev": 0.0, "notes_on_hse06": ["Here a carrier lies mainly on the film's atoms beyond the defect's first neighbours at charge +2, in a trap that the film has anyway or that the defect made."]}, {"charges": "+1/0", "above_valence_edge_in_hse06_ev": 1.68, "below_conduction_edge_in_hse06_ev": 3.93, "above_valence_edge_in_r2scan_ev": 1.23}, {"charges": "0/−1", "above_valence_edge_in_hse06_ev": 2.63, "below_conduction_edge_in_hse06_ev": 2.98, "above_valence_edge_in_r2scan_ev": 2.06}, {"charges": "−1/−2", "above_valence_edge_in_hse06_ev": 3.39, "below_conduction_edge_in_hse06_ev": 2.22, "above_valence_edge_in_r2scan_ev": 2.63}], "vertical_levels": [{"from_charge": "+1", "to_charge": "0", "above_valence_edge_in_hse06_ev": 2.6, "below_conduction_edge_in_hse06_ev": 3.01}, {"from_charge": "0", "to_charge": "+1", "above_valence_edge_in_hse06_ev": 0.8, "below_conduction_edge_in_hse06_ev": 4.81}, {"from_charge": "0", "to_charge": "−1", "above_valence_edge_in_hse06_ev": 3.64, "below_conduction_edge_in_hse06_ev": 1.98}, {"from_charge": "−1", "to_charge": "0", "above_valence_edge_in_hse06_ev": 1.65, "below_conduction_edge_in_hse06_ev": 3.96}, {"from_charge": "−1", "to_charge": "−2", "above_valence_edge_in_hse06_ev": 4.4, "below_conduction_edge_in_hse06_ev": 1.21}, {"from_charge": "−2", "to_charge": "−1", "above_valence_edge_in_hse06_ev": 2.38, "below_conduction_edge_in_hse06_ev": 3.23}], "u_by_charge_in_hse06_ev": {"0": 0.95, "−1": 0.76}, "states_in_hse06": [{"charge": "+2", "unpaired_electrons": 4, "carriers": "some trapped elsewhere in the film", "lowest_of_the_charges_tried_at_fermi_levels": "below 0.68 eV", "formation_energy_in_r2scan_ev": 7.48, "correction_included_in_hse06_ev": 0.09, "bonds_of_the_added_Ru": "O at 1.82, O at 1.87, O at 1.96, O at 1.97, O at 2.05, O at 2.09 Å", "atoms_with_most_spin": [{"atom": "Ru108", "spin": 2.05}, {"atom": "O99", "spin": 0.72, "from_the_added_atom_angstrom": 8.8, "bonds": "Hf at 2.14, Hf at 2.15, Hf at 2.21 Å"}, {"atom": "O96", "spin": 0.34, "from_the_added_atom_angstrom": 1.8, "bonds": "Ru at 1.82, Hf at 2.08 Å"}, {"atom": "O77", "spin": 0.21, "from_the_added_atom_angstrom": 7.7, "bonds": "Hf at 2.12, Hf at 2.13, Hf at 2.16 Å"}], "other_minima": [{"uncorrected_energy_over_this_in_hse06_ev": 0.19, "unpaired_electrons": 2}], "unpaired_electrons_tried_in_either_method": [0, 2, 4], "starts": {"HSE06": 2, "r²SCAN": 27}, "largest_force_ev_per_angstrom": 0.026, "relaxed_positions_of_atoms_that_moved_over_0.15_angstrom": {"Hf2": [10.34, 7.34, -0.08], "Hf5": [4.36, 5.86, 6.2], "Hf6": [1.02, 1.78, 9.21], "Hf9": [4.12, 1.51, 3.72], "Hf10": [7.93, 4.93, 6.1], "Hf11": [7.85, 10.37, 10.12], "Hf12": [1.29, 5.4, 9.46], "Hf13": [5.77, 3.44, 9.04], "Hf14": [8.78, 9.7, 5.12], "Hf15": [10.24, 3.68, 4.09], "Hf17": [8.8, 4.48, 9.41], "Hf18": [6.53, 10.41, 2.54], "Hf19": [6.65, 7.26, 8.25], "Hf20": [1.73, 3.08, 2.33], "Hf22": [1.28, 5.25, 5.74], "Hf23": [7.95, 4.86, 2.09], "Hf25": [6.68, 7.28, 4.25], "Hf26": [10.2, 2.13, 0.75], "Hf27": [1.82, 0.01, 0.98], "Hf28": [3.71, 2.5, 6.74], "Hf29": [4.38, 0.05, 9.49], "Hf30": [0.82, 1.34, 5.91], "Hf31": [6.98, 7.55, 0.87], "Hf32": [6.17, 10.6, 6.71], "Hf33": [1.03, 8.92, 5.15], "Hf34": [9.92, 10.12, 1.93], "Hf35": [9.0, 1.83, 7.6], "O36": [9.81, 5.15, 2.74], "O41": [3.02, 9.27, 1.38], "O42": [3.38, 9.35, 9.41], "O44": [1.72, 3.6, 8.92], "O45": [4.68, 7.26, 7.65], "O46": [4.95, 1.32, 5.69], "O47": [6.86, 5.2, 9.04], "O48": [7.96, 9.36, 1.44], "O50": [0.43, 3.3, 5.63], "O52": [6.81, 9.46, 4.53], "O53": [3.04, 4.31, 5.82], "O54": [10.97, 1.12, 7.42], "O55": [7.01, 8.84, 7.02], "O56": [8.83, 3.65, 0.62], "O57": [6.56, 10.92, 8.65], "O58": [3.81, 3.43, 2.73], "O59": [8.57, 6.36, 7.7], "O60": [6.21, 1.4, 3.39], "O62": [4.69, 7.0, 4.46], "O63": [10.83, 7.39, 1.91], "O64": [8.79, 0.7, 0.81], "O65": [4.38, 10.28, 7.42], "O66": [7.32, 5.25, 4.13], "O67": [8.59, 6.25, 0.37], "O68": [6.13, 5.66, 1.57], "O69": [6.06, 10.77, 0.45], "O70": [13.86, 1.43, 2.23], "O71": [8.4, 3.0, 3.17], "O72": [8.6, 7.62, 5.2], "O73": [9.1, 3.86, 7.44], "O74": [4.6, 10.51, 3.24], "O75": [1.09, 4.96, 3.63], "O77": [3.33, 5.66, 10.12], "O79": [-0.54, 5.24, -0.69], "O80": [2.11, 1.44, 7.45], "O81": [4.96, 4.15, 7.31], "O82": [10.17, 2.53, 9.42], "O83": [2.03, 4.65, 1.14], "O84": [5.05, 3.45, 10.85], "O85": [4.59, 1.86, 8.47], "O86": [10.18, 9.07, 3.72], "O87": [9.57, 2.1, 5.29], "O88": [2.58, 1.87, 4.97], "O91": [0.57, 10.77, 4.8], "O92": [10.09, 9.37, 0.03], "O93": [1.21, 7.03, 0.26], "O94": [5.27, 7.54, 10.28], "O96": [7.19, 3.05, 5.63], "O97": [11.39, 7.24, 5.13], "O98": [12.08, 2.39, 11.1], "O99": [2.32, 7.17, 8.78], "O101": [-0.2, 2.55, 2.77], "O102": [7.61, 8.36, 9.73], "O103": [2.76, 0.97, 10.25], "O104": [8.05, 7.09, 2.7], "O106": [0.52, -0.21, 9.91], "O107": [6.44, 6.28, 6.24]}}, {"charge": "+1", "unpaired_electrons": 3, "carriers": "on or beside the defect", "lowest_of_the_charges_tried_at_fermi_levels": "above 0.68 eV and below 1.68 eV", "formation_energy_in_r2scan_ev": 7.48, "correction_included_in_hse06_ev": -0.04, "bonds_of_the_added_Ru": "O at 1.83, O at 1.87, O at 1.96, O at 1.96, O at 2.05, O at 2.08 Å", "atoms_with_most_spin": [{"atom": "Ru108", "spin": 2.05}, {"atom": "O96", "spin": 0.33, "from_the_added_atom_angstrom": 1.8, "bonds": "Ru at 1.83, Hf at 2.08 Å"}, {"atom": "O71", "spin": 0.19, "from_the_added_atom_angstrom": 1.9, "bonds": "Ru at 1.87, Hf at 2.18, Hf at 2.19 Å"}, {"atom": "O60", "spin": 0.15, "from_the_added_atom_angstrom": 2.0, "bonds": "Ru at 1.96, Hf at 2.12, Hf at 2.13 Å"}], "unpaired_electrons_tried_in_either_method": [1, 3], "starts": {"HSE06": 1, "r²SCAN": 24}, "largest_force_ev_per_angstrom": 0.016, "relaxed_positions_of_atoms_that_moved_over_0.15_angstrom": {"Hf2": [10.37, 7.33, -0.07], "Hf5": [4.36, 5.88, 6.21], "Hf6": [1.03, 1.84, 9.22], "Hf9": [4.12, 1.48, 3.74], "Hf10": [7.94, 4.93, 6.1], "Hf11": [7.87, 10.36, 10.13], "Hf12": [1.37, 5.5, 9.41], "Hf13": [5.78, 3.45, 9.08], "Hf14": [8.76, 9.69, 5.12], "Hf15": [10.25, 3.68, 4.1], "Hf17": [8.84, 4.49, 9.41], "Hf18": [6.54, 10.4, 2.54], "Hf19": [6.65, 7.26, 8.26], "Hf20": [1.74, 3.04, 2.38], "Hf22": [1.27, 5.25, 5.76], "Hf23": [7.96, 4.85, 2.1], "Hf25": [6.69, 7.26, 4.24], "Hf26": [10.22, 2.13, 0.75], "Hf27": [1.84, -0.02, 0.96], "Hf28": [3.71, 2.52, 6.75], "Hf29": [4.4, 0.06, 9.5], "Hf30": [0.82, 1.32, 5.92], "Hf31": [6.99, 7.54, 0.86], "Hf32": [6.14, 10.58, 6.72], "Hf34": [9.93, 10.12, 1.94], "Hf35": [8.99, 1.83, 7.6], "O36": [9.81, 5.14, 2.74], "O39": [1.77, 7.99, 3.42], "O41": [3.0, 9.23, 1.37], "O42": [3.45, 9.36, 9.47], "O44": [1.73, 3.64, 8.89], "O45": [4.7, 7.28, 7.63], "O46": [4.94, 1.31, 5.71], "O47": [6.88, 5.2, 9.04], "O48": [7.97, 9.36, 1.45], "O50": [0.42, 3.28, 5.66], "O52": [6.8, 9.45, 4.53], "O53": [3.04, 4.32, 5.82], "O54": [10.97, 1.15, 7.43], "O55": [7.03, 8.84, 7.03], "O56": [8.85, 3.65, 0.62], "O57": [6.57, 10.92, 8.65], "O58": [3.82, 3.36, 2.78], "O59": [8.58, 6.36, 7.7], "O60": [6.21, 1.39, 3.4], "O62": [4.69, 6.97, 4.45], "O63": [10.85, 7.37, 1.92], "O64": [8.8, 0.7, 0.82], "O65": [4.37, 10.25, 7.45], "O66": [7.33, 5.24, 4.13], "O67": [8.62, 6.24, 0.36], "O68": [6.15, 5.67, 1.58], "O69": [6.09, 10.78, 0.46], "O70": [13.86, 1.38, 2.23], "O71": [8.4, 3.0, 3.18], "O72": [8.6, 7.61, 5.2], "O73": [9.1, 3.86, 7.44], "O74": [4.61, 10.49, 3.23], "O75": [1.05, 4.94, 3.67], "O77": [3.39, 5.56, 10.22], "O79": [-0.51, 5.26, -0.73], "O80": [2.12, 1.45, 7.47], "O81": [4.95, 4.17, 7.34], "O82": [10.18, 2.55, 9.43], "O83": [2.05, 4.61, 1.24], "O84": [5.14, 3.41, 10.91], "O85": [4.6, 1.87, 8.47], "O86": [10.16, 9.07, 3.72], "O87": [9.56, 2.1, 5.3], "O88": [2.57, 1.87, 4.97], "O91": [0.58, 10.78, 4.76], "O92": [10.09, 9.36, 0.06], "O93": [1.22, 6.97, 0.29], "O94": [5.31, 7.51, 10.24], "O96": [7.19, 3.05, 5.65], "O97": [11.39, 7.27, 5.14], "O98": [12.1, 2.39, 11.12], "O101": [-0.21, 2.53, 2.79], "O102": [7.62, 8.36, 9.73], "O103": [2.77, 0.99, 10.25], "O104": [8.06, 7.08, 2.7], "O106": [0.54, -0.19, 9.89], "O107": [6.45, 6.27, 6.24]}}, {"charge": "0", "unpaired_electrons": 2, "carriers": "on or beside the defect", "lowest_of_the_charges_tried_at_fermi_levels": "above 1.68 eV and below 2.63 eV", "formation_energy_in_r2scan_ev": 8.72, "bonds_of_the_added_Ru": "O at 1.88, O at 1.93, O at 2.01, O at 2.03, O at 2.08, O at 2.11 Å", "atoms_with_most_spin": [{"atom": "Ru108", "spin": 1.51}, {"atom": "O96", "spin": 0.2, "from_the_added_atom_angstrom": 1.9, "bonds": "Ru at 1.88, Hf at 2.04, Hf at 2.56 Å"}], "other_minima": [{"uncorrected_energy_over_this_in_hse06_ev": 1.02, "unpaired_electrons": 4}], "unpaired_electrons_tried_in_either_method": [0, 2, 4], "starts": {"HSE06": 2, "r²SCAN": 23}, "largest_force_ev_per_angstrom": 0.024, "relaxed_positions_of_atoms_that_moved_over_0.15_angstrom": {"Hf2": [10.37, 7.33, -0.09], "Hf5": [4.36, 5.87, 6.2], "Hf6": [1.01, 1.84, 9.21], "Hf9": [4.15, 1.47, 3.72], "Hf10": [7.95, 4.91, 6.13], "Hf11": [7.87, 10.37, 10.11], "Hf12": [1.37, 5.5, 9.39], "Hf13": [5.78, 3.44, 9.04], "Hf14": [8.77, 9.7, 5.1], "Hf15": [10.22, 3.66, 4.09], "Hf17": [8.86, 4.47, 9.41], "Hf18": [6.53, 10.42, 2.53], "Hf20": [1.76, 3.03, 2.38], "Hf22": [1.26, 5.25, 5.74], "Hf23": [7.95, 4.81, 2.12], "Hf25": [6.69, 7.25, 4.25], "Hf26": [10.22, 2.13, 0.76], "Hf27": [1.84, -0.02, 0.94], "Hf28": [3.68, 2.51, 6.72], "Hf29": [4.4, 0.06, 9.47], "Hf30": [0.76, 1.34, 5.89], "Hf31": [7.0, 7.53, 0.87], "Hf32": [6.15, 10.56, 6.68], "Hf34": [9.93, 10.12, 1.92], "Hf35": [8.95, 1.85, 7.51], "O36": [9.82, 5.14, 2.73], "O39": [1.78, 7.99, 3.41], "O42": [3.48, 9.35, 9.46], "O44": [1.72, 3.64, 8.89], "O45": [4.69, 7.26, 7.64], "O46": [4.94, 1.32, 5.68], "O47": [6.89, 5.18, 9.0], "O48": [7.97, 9.36, 1.44], "O50": [0.43, 3.31, 5.64], "O51": [7.55, 2.57, 8.88], "O52": [6.8, 9.46, 4.53], "O53": [3.04, 4.32, 5.8], "O55": [6.99, 8.81, 7.02], "O56": [8.85, 3.65, 0.61], "O57": [6.56, 10.92, 8.62], "O58": [3.83, 3.37, 2.76], "O59": [8.58, 6.37, 7.7], "O60": [6.18, 1.37, 3.32], "O62": [4.7, 6.96, 4.45], "O63": [10.85, 7.38, 1.9], "O64": [8.81, 0.7, 0.8], "O65": [4.36, 10.26, 7.42], "O66": [7.31, 5.23, 4.16], "O67": [8.62, 6.26, 0.34], "O68": [6.16, 5.64, 1.57], "O69": [6.09, 10.78, 0.43], "O70": [13.89, 1.38, 2.2], "O71": [8.4, 3.04, 3.17], "O72": [8.61, 7.62, 5.19], "O74": [4.6, 10.46, 3.22], "O75": [1.07, 4.97, 3.66], "O77": [3.38, 5.56, 10.2], "O79": [-0.5, 5.26, -0.73], "O80": [2.09, 1.47, 7.43], "O81": [4.93, 4.15, 7.31], "O82": [10.19, 2.56, 9.46], "O83": [2.05, 4.6, 1.23], "O84": [5.12, 3.41, 10.87], "O85": [4.59, 1.87, 8.44], "O86": [10.18, 9.07, 3.7], "O87": [9.69, 2.02, 5.29], "O88": [2.55, 1.87, 4.93], "O91": [0.62, 10.77, 4.73], "O92": [10.09, 9.36, 0.03], "O93": [1.22, 6.97, 0.28], "O94": [5.32, 7.47, 10.25], "O96": [7.39, 2.97, 5.83], "O97": [11.39, 7.27, 5.13], "O98": [12.11, 2.38, 11.12], "O101": [-0.18, 2.54, 2.79], "O102": [7.61, 8.37, 9.72], "O103": [2.77, 0.98, 10.22], "O104": [8.06, 7.06, 2.7], "O106": [0.54, -0.2, 9.88], "O107": [6.44, 6.25, 6.25], "Ru108": [7.86, 1.74, 4.49]}}, {"charge": "−1", "unpaired_electrons": 1, "carriers": "on or beside the defect", "lowest_of_the_charges_tried_at_fermi_levels": "above 2.63 eV and below 3.39 eV", "formation_energy_in_r2scan_ev": 10.78, "correction_included_in_hse06_ev": 0.23, "bonds_of_the_added_Ru": "O at 2.00, O at 2.02, O at 2.04, O at 2.09, O at 2.10, O at 2.10 Å", "atoms_with_most_spin": [{"atom": "Ru108", "spin": 0.84}], "other_minima": [{"uncorrected_energy_over_this_in_hse06_ev": 0.72, "unpaired_electrons": 3}, {"uncorrected_energy_over_this_in_hse06_ev": 1.12, "unpaired_electrons": 5}], "unpaired_electrons_tried_in_either_method": [1, 3, 5], "starts": {"HSE06": 3, "r²SCAN": 28}, "largest_force_ev_per_angstrom": 0.028, "relaxed_positions_of_atoms_that_moved_over_0.15_angstrom": {"Hf2": [10.38, 7.34, -0.1], "Hf5": [4.36, 5.87, 6.21], "Hf6": [0.99, 1.84, 9.23], "Hf9": [4.16, 1.46, 3.72], "Hf10": [7.96, 4.89, 6.18], "Hf11": [7.87, 10.37, 10.09], "Hf12": [1.36, 5.51, 9.38], "Hf13": [5.78, 3.43, 9.03], "Hf14": [8.79, 9.75, 5.06], "Hf15": [10.14, 3.62, 4.12], "Hf17": [8.88, 4.47, 9.44], "Hf18": [6.55, 10.42, 2.53], "Hf20": [1.76, 3.04, 2.41], "Hf22": [1.25, 5.24, 5.73], "Hf23": [7.95, 4.77, 2.18], "Hf25": [6.7, 7.25, 4.29], "Hf26": [10.21, 2.14, 0.81], "Hf27": [1.84, -0.01, 0.96], "Hf28": [3.67, 2.5, 6.71], "Hf29": [4.4, 0.07, 9.47], "Hf30": [0.73, 1.35, 5.9], "Hf31": [7.01, 7.51, 0.88], "Hf34": [9.93, 10.1, 1.91], "Hf35": [8.91, 1.89, 7.49], "O36": [9.83, 5.13, 2.75], "O42": [3.51, 9.34, 9.45], "O44": [1.71, 3.64, 8.91], "O45": [4.67, 7.24, 7.66], "O46": [4.94, 1.33, 5.69], "O47": [6.9, 5.16, 8.99], "O48": [7.97, 9.33, 1.41], "O50": [0.42, 3.32, 5.63], "O51": [7.57, 2.58, 8.92], "O52": [6.8, 9.47, 4.56], "O53": [3.03, 4.32, 5.81], "O55": [6.92, 8.78, 7.04], "O56": [8.85, 3.66, 0.63], "O57": [6.56, 10.91, 8.61], "O58": [3.85, 3.38, 2.77], "O59": [8.58, 6.4, 7.71], "O60": [6.18, 1.35, 3.32], "O62": [4.7, 6.97, 4.47], "O63": [10.84, 7.38, 1.89], "O64": [8.82, 0.69, 0.77], "O65": [4.35, 10.28, 7.41], "O66": [7.3, 5.22, 4.2], "O67": [8.63, 6.27, 0.32], "O68": [6.17, 5.61, 1.58], "O69": [6.09, 10.78, 0.43], "O70": [13.9, 1.38, 2.21], "O71": [8.41, 3.02, 3.15], "O74": [4.6, 10.45, 3.23], "O75": [1.12, 5.0, 3.66], "O77": [3.37, 5.56, 10.2], "O79": [-0.48, 5.27, -0.72], "O81": [4.91, 4.15, 7.33], "O82": [10.21, 2.57, 9.51], "O83": [2.06, 4.6, 1.24], "O84": [5.1, 3.41, 10.85], "O85": [4.59, 1.86, 8.44], "O86": [10.24, 9.07, 3.7], "O87": [9.73, 1.94, 5.3], "O88": [2.55, 1.87, 4.94], "O91": [0.65, 10.78, 4.72], "O92": [10.09, 9.36, 0.01], "O93": [1.23, 6.98, 0.27], "O94": [5.32, 7.45, 10.26], "O96": [7.49, 2.96, 6.01], "O97": [11.4, 7.26, 5.12], "O98": [12.11, 2.37, 11.16], "O100": [10.15, 9.3, 6.48], "O101": [-0.17, 2.55, 2.84], "O102": [7.59, 8.37, 9.71], "O103": [2.76, 0.97, 10.23], "O104": [8.06, 7.05, 2.72], "O106": [0.55, -0.21, 9.89], "O107": [6.44, 6.24, 6.27], "Ru108": [7.86, 1.65, 4.53]}}, {"charge": "−2", "unpaired_electrons": 0, "carriers": "on or beside the defect", "lowest_of_the_charges_tried_at_fermi_levels": "above 3.39 eV", "formation_energy_in_r2scan_ev": 13.41, "correction_included_in_hse06_ev": 0.64, "bonds_of_the_added_Ru": "O at 2.05, O at 2.05, O at 2.10, O at 2.11, O at 2.12, O at 2.20 Å", "other_minima": [{"uncorrected_energy_over_this_in_hse06_ev": 0.61, "unpaired_electrons": 2}, {"uncorrected_energy_over_this_in_hse06_ev": 0.62, "unpaired_electrons": 4}], "unpaired_electrons_tried_in_either_method": [0, 2, 4], "starts": {"HSE06": 3, "r²SCAN": 18}, "largest_force_ev_per_angstrom": 0.02, "relaxed_positions_of_atoms_that_moved_over_0.15_angstrom": {"Hf2": [10.34, 7.34, -0.12], "Hf5": [4.33, 5.87, 6.2], "Hf6": [0.96, 1.85, 9.27], "Hf9": [4.16, 1.47, 3.72], "Hf10": [7.95, 4.91, 6.22], "Hf11": [7.85, 10.37, 10.07], "Hf12": [1.33, 5.53, 9.37], "Hf13": [5.77, 3.43, 9.01], "Hf14": [8.78, 9.81, 5.03], "Hf15": [9.93, 3.5, 4.2], "Hf17": [8.87, 4.46, 9.43], "Hf18": [6.53, 10.42, 2.51], "Hf20": [1.71, 3.07, 2.47], "Hf22": [1.2, 5.22, 5.72], "Hf23": [7.95, 4.77, 2.16], "Hf25": [6.7, 7.25, 4.29], "Hf26": [10.16, 2.15, 0.86], "Hf27": [1.81, 0.01, 0.99], "Hf28": [3.65, 2.5, 6.71], "Hf29": [4.38, 0.07, 9.46], "Hf30": [0.7, 1.37, 5.91], "Hf31": [6.99, 7.51, 0.87], "Hf32": [6.13, 10.56, 6.64], "Hf34": [9.92, 10.05, 1.89], "Hf35": [8.92, 1.88, 7.45], "O36": [9.81, 5.11, 2.8], "O42": [3.51, 9.34, 9.43], "O44": [1.66, 3.65, 8.95], "O45": [4.64, 7.22, 7.66], "O46": [4.92, 1.33, 5.68], "O47": [6.89, 5.16, 8.95], "O48": [7.94, 9.32, 1.36], "O50": [0.38, 3.33, 5.56], "O51": [7.54, 2.58, 8.87], "O52": [6.79, 9.48, 4.57], "O53": [2.99, 4.32, 5.85], "O54": [10.97, 1.17, 7.52], "O55": [6.86, 8.78, 7.04], "O56": [8.82, 3.68, 0.6], "O57": [6.53, 10.91, 8.6], "O58": [3.82, 3.39, 2.77], "O59": [8.57, 6.43, 7.71], "O60": [6.13, 1.33, 3.28], "O62": [4.69, 6.96, 4.46], "O63": [10.81, 7.38, 1.88], "O64": [8.81, 0.68, 0.74], "O65": [4.32, 10.29, 7.4], "O66": [7.32, 5.23, 4.2], "O67": [8.61, 6.27, 0.33], "O68": [6.14, 5.61, 1.58], "O69": [6.06, 10.79, 0.41], "O70": [13.86, 1.41, 2.24], "O71": [8.33, 2.97, 2.99], "O74": [4.57, 10.45, 3.23], "O75": [1.2, 5.03, 3.64], "O77": [3.34, 5.57, 10.2], "O78": [8.55, 10.9, 3.24], "O79": [-0.5, 5.28, -0.72], "O81": [4.93, 4.14, 7.29], "O82": [10.19, 2.57, 9.56], "O83": [2.03, 4.59, 1.24], "O84": [5.08, 3.43, 10.83], "O85": [4.56, 1.88, 8.45], "O86": [10.26, 9.08, 3.7], "O87": [9.82, 1.82, 5.41], "O88": [2.54, 1.9, 4.95], "O91": [0.7, 10.79, 4.73], "O92": [10.09, 9.37, -0.03], "O93": [1.2, 6.99, 0.26], "O94": [5.3, 7.45, 10.25], "O96": [7.64, 3.0, 5.94], "O97": [11.38, 7.24, 5.11], "O98": [12.06, 2.37, 11.21], "O100": [10.15, 9.32, 6.46], "O101": [-0.24, 2.55, 2.91], "O102": [7.59, 8.36, 9.69], "O103": [2.74, 0.98, 10.26], "O104": [8.05, 7.07, 2.72], "O106": [0.54, -0.22, 9.92], "O107": [6.41, 6.26, 6.26], "Ru108": [7.96, 1.6, 4.48]}}]}